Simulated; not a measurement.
{"formula": "Ni2Pd6Cu3", "space_group": "P-1", "property": "electric field gradients and quadrupole couplings", "method": {"name": "r²SCAN", "program": "our DFT code", "known_error": "In our tests on 74 crystals, none a known magnet or with a U, 83 quadrupole couplings lay typically 10% from the measured ones, but small ones can be far off, and in four salts with nearly degenerate d orbitals Fe's Mössbauer splittings were mostly 1.6 to 3 times too large."}, "notes": ["The gradients are for atoms at rest. Vzz is the tensor's principal value of largest size. A coupling is the size of eQVzz/h, for the isotope's tabulated quadrupole moment Q (Stone, IAEA, INDC(NDS)-0833, 2021). A site's number counts its element's sites in the structure's order.", "The gradient at Ni is less sure than the known error says. In our repeats of gradients over 0.3 × 10²¹ V/m² that passed our other checks, our DFT code's and VASP's sizes differed by over a quarter at 17 of 48 sites of Ni and 12 of 44 of Ir, against 4% of all others.", "The gradients are those of the magnetic state, whose order, uneven filling of the orbitals or slight distortion can give a site a gradient or an asymmetry that the structure's symmetry forbids. Where it makes a site's atoms differ, the largest is given. An NQR line leaves out the hyperfine field of that order, which would split it.", "The remaining notes are on the crystal's structure and ground state.", "r²SCAN can give a metal moments that are too large, or that the real one lacks, and can choose the wrong order."], "caution": "Some of these results are doubtful; see the notes after them.", "values": {"sites": {"Ni": {"Vzz_1e21_V_per_m2": 0.89, "asymmetry": 0.33, "isotope": "61Ni", "quadrupole_coupling_size_MHz": 3.5, "highest_NQR_line_MHz": 1.78}, "Pd1": {"Vzz_1e21_V_per_m2": 1.52, "asymmetry": 0.49, "isotope": "105Pd", "quadrupole_coupling_size_MHz": 24.3, "highest_NQR_line_MHz": 6.99}, "Pd2": {"Vzz_1e21_V_per_m2": 3.55, "asymmetry": 0.22, "isotope": "105Pd", "quadrupole_coupling_size_MHz": 56.7, "highest_NQR_line_MHz": 16.9}, "Pd3": {"Vzz_1e21_V_per_m2": 1.96, "asymmetry": 0.39, "isotope": "105Pd", "quadrupole_coupling_size_MHz": 31.3, "highest_NQR_line_MHz": 9.14}, "Cu1": {"Vzz_1e21_V_per_m2": 2.04, "asymmetry": 0.48, "Vzz_axis": "at 78° to its shortest bond (to Pd)", "isotope": "63Cu", "quadrupole_coupling_size_MHz": 10.8, "highest_NQR_line_MHz": 5.62}, "Cu2": {"Vzz_1e21_V_per_m2": 0.66, "asymmetry": 0.85, "Vzz_axis": "at 73° to its shortest bond (to Pd)", "isotope": "63Cu", "quadrupole_coupling_size_MHz": 3.53, "highest_NQR_line_MHz": 1.97}}}, "structure": {"cell": {"a": 4.616, "b": 5.972, "c": 6.018, "alpha": 107.58, "beta": 105.37, "gamma": 98.66}, "sites": [["Ni", "2i", 0.4546, 0.0912, 0.8189], ["Pd", "2i", 0.1064, 0.8321, 0.3654], ["Pd", "2i", 0.1889, 0.6533, 0.7326], ["Pd", "2i", 0.2787, 0.4541, 0.0965], ["Cu", "1a", 0, 0, 0], ["Cu", "2i", 0.3618, 0.2761, 0.454]], "relaxed_in": "r²SCAN", "starting_structure": "a calculated one from the Alexandria database"}, "ground_state": {"method": "r²SCAN", "program": "our DFT code", "energy_above_hull_meV_per_atom": 43, "magnetic_order": "ferromagnetic"}, "notes_on_the_results": {"notes": ["By Löwdin's projections, Cu1's d orbitals hold 9.78 electrons, and dxy + dx²−y² − (dxz + dyz)/2 − dz² is 0.00, with z along the axis of Vzz; Cu2's d orbitals hold 9.78 electrons, and dxy + dx²−y² − (dxz + dyz)/2 − dz² is 0.00, with z along the axis of Vzz. These counts move charge from anions to cations, so they compare only between sites with like neighbours, and to about 0.03 electron. A positive imbalance makes Vzz more positive, but uneven p orbitals, which aren't counted, often outweigh it.", "The gradient at Pd1, Pd2 and Pd3 is what is left of large parts that cancel. In our repeats of gradients over 0.3 × 10²¹ V/m² that passed our other checks, our DFT code's and VASP's sizes differed by over a quarter at 3 of 36 sites of Pd and 12 of 55 of Pt.", "At Ni, Pd1, Pd2 and Pd3, a coarser mesh of k-points may change the gradient by up to a quarter, or by 0.04 × 10²¹ V/m² where it is small.", "Where the asymmetry is near 1, Vzz's sign and axis say little."]}, "run_times": {"this_property": ["Our DFT code, r²SCAN single point with electric field gradients, 2 runs (11 atoms, spin-polarised): 1.8 min (616 k-points) and 3.4 min (1,386 k-points) on 16 vCPUs (AMD EPYC).", "Our DFT code, r²SCAN single point (11 atoms, 768 k-points, spin-polarised): 5.6 min on 16 vCPUs (Intel Xeon).", "Together these used 2.9 vCPU-hours."]}}